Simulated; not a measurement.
{"formula": "Ba5As2PO", "space_group": "Cmc2_1", "property": "effective masses", "method": {"name": "r²SCAN+rVV10 without spin–orbit coupling or phonons, as the bare bands' conductivity masses, averaged over each edge's carriers at 300 K", "program": "The DFT code and BoltzTraP2 26.3.1", "known_error": "We have no test on magnets, whose masses depend strongly on the functional."}, "notes": ["A carrier's mass is the harmonic mean over directions.", "The distance to the next band is the least at one k-point, among the states within 0.1 eV of the edge.", "The moments are held in their order, which a real crystal may have lost at 300 K. Another order, even of nearly the same energy, can halve or double a heavy mass.", "The remaining notes are on the crystal's structure and ground state.", "r²SCAN+rVV10 can choose the wrong magnetic order, or give one to a crystal that really has none."], "caution": "Some of these results are doubtful; see the notes after them.", "structure": {"cell": {"a": 4.954, "b": 18.6, "c": 12.238}, "sites": [["Ba", "4a", 0, 0.0436, 0], ["Ba", "4a", 0, 0.1457, 0.2877], ["Ba", "4a", 0, 0.1438, 0.6654], ["Ba", "4a", 0, 0.2398, 0.9667], ["Ba", "4a", 0, 0.4981, 0.2427], ["As", "4a", 0, 0.3294, 0.6107], ["As", "4a", 0, 0.4128, 0.9817], ["P", "4a", 0, 0.3373, 0.3484], ["O", "4a", 0, -0.0104, 0.7013]], "relaxed_in": "r²SCAN+rVV10", "starting_structure": "a calculated one from the Alexandria database"}, "values": {"electron_mass_mₑ": 2.3, "electron_masses_by_direction_mₑ": {"along c": 0.92, "along a": 7.1, "along b": 12}, "electron_density_of_states_mass_mₑ": 5.5, "effective_density_of_conduction_states_at_300_K_per_cm3": 3.2e+20, "distance_to_the_next_conduction_band_of_its_spin_eV": 0.0, "hole_mass_mₑ": 1.1, "hole_masses_by_direction_mₑ": {"along c": 0.47, "along a": 2.5, "along b": 7.4}, "hole_density_of_states_mass_mₑ": 2.2, "effective_density_of_valence_states_at_300_K_per_cm3": 8e+19, "distance_to_the_next_valence_band_of_its_spin_eV": 0.01}, "ground_state": {"method": "r²SCAN+rVV10", "program": "dft", "energy_above_hull_meV_per_atom": 78, "magnetic_order": "antiferromagnetic"}, "notes_on_the_results": {"notes": ["The gap of these bands, 0.41 eV, is well under HSE06's, 0.71, so their edges may be other states than the real ones, or have other shapes.", "The magnetic cell is twice as large as the crystal's primitive cell. That folds the bands, so the next band can be the same one, brought from another wavevector.", "The remaining notes are on the crystal's structure and ground state.", "The crystal's relaxation moved far from the starting structure.", "In r²SCAN+rVV10, a gap as narrow as this crystal's is often half the real one, or less."]}, "run_times": {"this_property": ["r²SCAN+rVV10 single point with band energies, 7 runs (36 atoms, 40 k-points, spin-polarised): from 51 s (bands at 2 k-points) to 22 min (bands at 320 k-points) on 16 vCPUs, summing to 65 min.", "BoltzTraP2, band interpolation and Boltzmann transport (36 atoms, 12 bands, 651 irreducible k-points): 12 s on 4 vCPUs (AMD EPYC).", "Together these used 17 vCPU-hours."]}}